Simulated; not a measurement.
{"material": "amorphous SiO₂/largely crystalline HfO₂ with an oxide layer of 75% Yb and 25% Ba", "family": "dipole layers between amorphous silica and largely crystalline hafnia", "design": {"dopant": "Ba", "codopant": "Yb", "share": 75}, "added_cations_1e14_per_cm2": {"Ba": 1.81, "Yb": 5.44}, "method": "Learned potentials made this structure. NEP89 quenched the two films, and PET-MAD relaxed them, and then, with every mass set to 25 u, melted the middle of the stack at 5000 K, held it at 3200 K for 4.5 ps, cooled it to 1400 K in 9 ps and then to 100 K, and relaxed it. r²SCAN in VASP at 420 eV (PAW, Γ point, dipole correction) then relaxed it for up to 12 steps, towards 0.12 eV/Å. Atoms tagged 0 stayed where the potentials put them, and those tagged 2 moved as one body. A threshold shift is the vacuum step of a blank, which is the same stack with a layer of HfO₂, less this stack's. The learned potential is poor for open 4f shells, so it melted Lu in place of Yb, and only the DFT relaxation tells the two apart. There Yb is trivalent, with its 4f electrons held in the core, so their levels are left out of the gap. Our DFT code has no PAW file of Eu, Gd or Yb with 4f in the core, so VASP calculated these cells. The undoped ones are our DFT code's.", "check_against_measurements": "This method missed its check: for six elements, differences between mean shifts were 0.32 V off, where 0.25 was allowed and predicting no change gives 0.44. That supports a large change's direction, and not its size. The other quantities are unchecked. No measured shift was compared for Ba. No measured shift was compared for Yb.", "limits": "There is no silicon channel, gate metal or fixed charge, and the layer was put at the interface by hand. The potentials have no explicit long-range electrostatics. PET-MAD's energies favour large dipoles more than r²SCAN's do, so it probably exaggerates differences between layers. The slab's free faces can set its gap. The melt's height is fixed by an assumed volume for each oxide, which the added thickness mostly repeats.", "note": "This is one small glass. Its step scatters from glass to glass by 0.6 to 1.2 V, depending on the layer, so only the mean of many is a prediction. A state's shares are of its weight inside VASP's PAW spheres, and another division would give other shares.", "zero_of_the_shifts": "The blank only adds HfO₂ to HfO₂, which should shift nothing, yet its vacuum step lies 0.26 ± 0.05 V from that of the stack with no layer, for an unknown cause. So the zero of these shifts is unsure by about that much, and those from the blank were mostly more negative than the measured ones.", "threshold_shift_of_all_cells_V": {"mean": -0.688, "standard_error": 0.084, "cells": 128, "mean_from_the_stack_with_no_layer": -0.423}, "r2SCAN": {"vacuum_step_hafnia_less_silica_eV": 0.006, "slab_gap_eV": 3.719, "highest_filled_state_shares": {"O": 0.93, "Si": 0.0, "Hf": 0.05, "Yb": 0.02, "Ba": 0.0}, "lowest_empty_state_shares": {"O": 0.51, "Si": 0.27, "Hf": 0.05, "Yb": 0.14, "Ba": 0.02}, "threshold_shift_V": -1.499, "largest_force_left_eV_per_angstrom": 0.514, "dopants": {"Ba": {"effective_coordination_number": 4.25, "oxygen_bond_angstrom": 2.61, "share_of_its_oxygens_on_Si": 0.33, "share_of_its_oxygens_on_Hf": 0.67}, "Yb": {"effective_coordination_number": 5.41, "oxygen_bond_angstrom": 2.197, "share_of_its_oxygens_on_Si": 0.34, "share_of_its_oxygens_on_Hf": 0.69}}, "Si_O_Si_bridges": 43, "oxygens_on_one_Si": 10, "O_O_bonds": 0}, "HSE06_on_that_structure": {"slab_gap_eV": 4.679}, "structure_from_the_learned_potentials": {"cell_angstrom": [10.5, 10.5, 29.0], "elements": "O Si Si O O Si Si O O Si O O Si O O O O O Si O O O O O O O O O Si O O Si O O O Si Si O O O Si O O O Si O O Si O O Si Si Si O Si O O O O Si O O Si Si Si O Si Si O O O O Hf Hf O Hf Hf O O O Hf Hf O O O O O O O O O O Hf O O O Hf Hf Hf O O O O O O Hf O Hf O O O O O O O O O Hf Hf Hf O O O Hf O O O Hf O O Hf Hf Hf O O Hf O O Hf O O Hf O Hf O Yb O Yb O O Ba O O Yb Yb O O Yb O O Yb Ba O", "tags": "1000101111101001001100001010101011101111000010000101110001101010001001101211121122121222121222211212211122211212112222212111111212112122221111221111111111111111111", "positions_angstrom": [[10.254, 0.389, 9.424], [2.773, 7.508, 5.98], [5.548, 6.995, 6.784], [3.584, 1.217, 7.725], [2.098, 2.006, 9.536], [3.217, 6.475, 8.49], [10.355, 4.397, 10.311], [8.855, 1.778, 14.995], [4.955, 7.527, 13.733], [4.018, 10.19, 11.711], [8.081, 2.574, 9.121], [2.497, 7.604, 7.579], [7.441, 1.47, 15.729], [8.548, 8.969, 5.822], [0.393, 4.509, 6.558], [2.874, 9.031, 11.869], [6.854, 7.806, 7.296], [10.115, 5.268, 8.921], [3.575, 1.428, 9.288], [6.278, 2.505, 15.307], [9.142, 8.653, 8.392], [6.147, 5.694, 6.022], [2.276, 0.732, 5.592], [8.913, 0.657, 7.359], [1.224, 4.953, 10.988], [10.33, 0.14, 5.214], [1.19, 0.524, 11.483], [8.212, 4.478, 7.266], [0.752, 1.399, 10.191], [4.796, 1.503, 5.442], [8.864, 4.376, 11.079], [2.027, 4.667, 6.512], [2.828, 6.828, 10.002], [10.455, 2.776, 10.365], [4.806, 2.351, 9.74], [0.05, 9.358, 8.812], [5.157, 3.902, 9.484], [3.757, 0.118, 10.174], [3.937, 0.542, 13.085], [0.374, 8.999, 12.866], [6.69, 4.342, 6.723], [7.545, 0.778, 5.098], [4.416, 7.71, 5.827], [2.776, 3.269, 6.102], [7.147, 0.368, 11.315], [5.593, 3.934, 7.865], [2.401, 5.958, 5.544], [9.656, 5.201, 7.374], [9.346, 6.672, 6.763], [5.7, 10.018, 11.688], [8.824, 0.057, 5.827], [2.759, 5.568, 11.023], [1.265, 9.347, 11.602], [0.79, 8.716, 10.12], [1.202, 10.078, 5.92], [2.55, 5.073, 8.0], [4.798, 6.534, 8.144], [8.003, 10.171, 12.497], [3.919, 4.643, 10.26], [6.364, 1.635, 5.855], [6.46, 4.254, 10.382], [6.475, 1.238, 7.438], [7.743, 3.264, 10.558], [3.366, 1.736, 6.209], [7.773, 1.135, 8.421], [0.888, 9.844, 7.51], [3.689, 6.493, 14.002], [8.456, 7.984, 7.088], [6.737, 3.186, 5.61], [3.102, 5.994, 12.506], [7.404, 0.161, 9.711], [1.851, 8.677, 5.326], [4.57, 3.014, 19.743], [4.584, 2.122, 23.476], [1.136, 1.675, 17.971], [8.119, 3.254, 19.804], [1.106, 8.36, 19.805], [2.833, 0.974, 23.9], [6.432, 1.962, 19.821], [6.386, 9.79, 20.225], [2.831, 10.04, 22.372], [6.337, 10.038, 22.371], [6.253, 5.272, 16.487], [4.584, 3.375, 21.894], [7.697, 7.811, 14.626], [6.336, 8.665, 23.841], [9.834, 8.664, 23.852], [8.095, 8.627, 21.889], [1.12, 9.568, 18.195], [2.832, 6.226, 23.901], [0.938, 1.163, 14.288], [4.584, 0.651, 22.085], [9.832, 4.784, 22.377], [8.084, 5.903, 22.081], [6.335, 0.973, 23.899], [1.177, 4.436, 18.192], [8.076, 8.344, 19.79], [4.584, 7.373, 23.473], [2.867, 5.756, 18.75], [1.076, 8.627, 21.889], [8.086, 3.377, 21.892], [9.825, 9.77, 20.186], [6.37, 7.241, 20.002], [4.644, 9.653, 18.288], [1.083, 0.654, 22.084], [2.831, 4.786, 22.379], [4.583, 5.9, 22.086], [1.033, 3.045, 19.673], [6.255, 4.491, 20.154], [6.336, 3.415, 23.847], [2.816, 1.94, 19.853], [8.086, 0.654, 22.081], [2.991, 2.584, 15.56], [9.844, 7.27, 19.846], [1.083, 3.376, 21.897], [2.83, 8.666, 23.841], [6.334, 6.225, 23.9], [8.086, 2.121, 23.474], [6.334, 4.787, 22.376], [6.338, 5.722, 18.389], [4.585, 8.625, 21.889], [2.815, 9.77, 20.149], [7.699, 1.497, 17.379], [2.834, 0.414, 18.345], [7.986, 9.559, 18.116], [9.884, 4.464, 20.259], [8.142, 4.46, 18.263], [8.086, 7.373, 23.472], [4.31, 5.098, 14.581], [9.83, 3.413, 23.85], [6.257, 0.433, 18.504], [2.777, 0.877, 14.723], [1.08, 7.374, 23.473], [2.829, 4.446, 20.28], [9.831, 6.221, 23.901], [9.834, 10.035, 22.374], [9.834, 0.97, 23.902], [1.082, 5.901, 22.085], [4.612, 8.3, 19.793], [7.906, 7.066, 18.02], [2.842, 7.199, 20.192], [8.479, 8.234, 16.374], [2.834, 3.416, 23.852], [1.083, 2.12, 23.479], [7.323, 2.014, 11.546], [1.327, 8.244, 16.268], [7.002, 10.388, 15.404], [9.852, 0.366, 18.259], [2.732, 10.15, 16.256], [2.534, 7.111, 14.947], [0.478, 3.215, 15.827], [4.612, 1.657, 18.042], [9.684, 2.009, 19.612], [9.87, 5.818, 18.331], [4.749, 3.686, 16.124], [1.427, 7.04, 18.109], [9.955, 6.914, 16.371], [6.339, 9.154, 13.793], [4.529, 6.85, 18.297], [9.939, 9.569, 15.951], [9.724, 10.476, 13.973], [6.876, 5.369, 14.12], [4.38, 4.318, 18.201]]}, "structure_after_r2SCAN": {"cell_angstrom": [10.5, 10.5, 29.0], "elements": "O Si Si O O Si Si O O Si O O Si O O O O O Si O O O O O O O O O Si O O Si O O O Si Si O O O Si O O O Si O O Si O O Si Si Si O Si O O O O Si O O Si Si Si O Si Si O O O O Hf Hf O Hf Hf O O O Hf Hf O O O O O O O O O O Hf O O O Hf Hf Hf O O O O O O Hf O Hf O O O O O O O O O Hf Hf Hf O O O Hf O O O Hf O O Hf Hf Hf O O Hf O O Hf O O Hf O Hf O Yb O Yb O O Ba O O Yb Yb O O Yb O O Yb Ba O", "tags": "1000101111101001001100001010101011101111000010000101110001101010001001101211121122121222121222211212211122211212112222212111111212112122221111221111111111111111111", "positions_angstrom": [[10.268, 0.374, 9.424], [2.773, 7.508, 5.98], [5.548, 6.995, 6.784], [3.584, 1.217, 7.725], [2.209, 1.869, 9.684], [3.217, 6.475, 8.49], [10.389, 4.356, 10.286], [9.122, 1.681, 14.68], [5.166, 7.476, 13.453], [4.179, 10.104, 11.558], [8.116, 2.571, 9.094], [2.497, 7.604, 7.579], [7.712, 1.434, 15.442], [8.548, 8.969, 5.822], [0.393, 4.509, 6.558], [3.014, 8.976, 11.749], [6.854, 7.806, 7.296], [10.115, 5.268, 8.921], [3.67, 1.339, 9.289], [6.613, 2.502, 14.944], [9.142, 8.653, 8.392], [6.147, 5.694, 6.022], [2.276, 0.732, 5.592], [8.913, 0.657, 7.359], [1.243, 4.916, 10.973], [10.33, 0.14, 5.214], [1.126, 0.376, 11.507], [8.212, 4.478, 7.266], [0.792, 1.328, 10.23], [4.796, 1.503, 5.442], [8.913, 4.311, 11.076], [2.027, 4.667, 6.512], [2.838, 6.792, 10.001], [10.532, 2.738, 10.323], [4.873, 2.299, 9.74], [0.05, 9.358, 8.812], [5.183, 3.86, 9.487], [3.968, -0.061, 9.985], [4.015, 0.653, 12.752], [0.579, 8.726, 12.807], [6.69, 4.342, 6.723], [7.545, 0.778, 5.098], [4.416, 7.71, 5.827], [2.776, 3.269, 6.102], [7.258, 0.311, 11.266], [5.593, 3.934, 7.865], [2.401, 5.958, 5.544], [9.656, 5.201, 7.374], [9.346, 6.672, 6.763], [5.852, 9.925, 11.625], [8.824, 0.057, 5.827], [2.786, 5.511, 10.995], [1.39, 9.203, 11.537], [0.856, 8.658, 10.045], [1.202, 10.078, 5.92], [2.55, 5.073, 8.0], [4.798, 6.534, 8.144], [8.199, 10.109, 12.36], [3.929, 4.591, 10.214], [6.364, 1.635, 5.855], [6.497, 4.226, 10.371], [6.475, 1.238, 7.438], [7.771, 3.227, 10.543], [3.366, 1.736, 6.209], [7.773, 1.135, 8.421], [0.888, 9.844, 7.51], [3.994, 6.378, 13.819], [8.456, 7.984, 7.088], [6.737, 3.186, 5.61], [3.122, 5.944, 12.46], [7.445, 0.122, 9.655], [1.851, 8.677, 5.326], [4.902, 2.856, 19.358], [4.913, 1.935, 23.053], [1.478, 1.53, 17.589], [8.431, 3.074, 19.381], [1.429, 8.205, 19.416], [3.162, 0.787, 23.477], [6.743, 1.8, 19.428], [6.709, 9.627, 19.812], [3.16, 9.853, 21.949], [6.666, 9.851, 21.948], [6.563, 5.221, 16.124], [4.913, 3.188, 21.471], [7.962, 7.747, 14.366], [6.665, 8.478, 23.418], [10.163, 8.477, 23.429], [8.424, 8.44, 21.466], [1.47, 9.424, 17.817], [3.161, 6.039, 23.478], [1.202, 1.087, 14.128], [4.913, 0.464, 21.662], [10.16, 4.597, 21.954], [8.412, 5.716, 21.658], [6.664, 0.786, 23.476], [1.51, 4.292, 17.816], [8.399, 8.205, 19.405], [4.912, 7.186, 23.05], [3.187, 5.618, 18.382], [1.405, 8.44, 21.466], [8.415, 3.19, 21.469], [10.156, 9.621, 19.775], [6.69, 7.093, 19.6], [4.965, 9.511, 17.9], [1.412, 0.467, 21.66], [3.159, 4.599, 21.956], [4.911, 5.713, 21.663], [1.362, 2.891, 19.273], [6.595, 4.324, 19.76], [6.664, 3.228, 23.424], [3.15, 1.79, 19.463], [8.415, 0.467, 21.657], [3.245, 2.642, 15.257], [10.166, 7.144, 19.469], [1.412, 3.188, 21.474], [3.158, 8.479, 23.417], [6.663, 6.038, 23.476], [8.415, 1.934, 23.051], [6.663, 4.6, 21.953], [6.667, 5.584, 18.045], [4.914, 8.438, 21.466], [3.15, 9.605, 19.754], [8.017, 1.445, 17.074], [3.174, 0.285, 17.997], [8.308, 9.429, 17.731], [10.204, 4.307, 19.844], [8.454, 4.318, 17.866], [8.414, 7.186, 23.049], [4.719, 4.974, 14.172], [10.158, 3.226, 23.427], [6.578, 0.283, 18.106], [3.049, 0.903, 14.508], [1.409, 7.187, 23.05], [3.159, 4.29, 19.87], [10.16, 6.034, 23.478], [10.163, 9.848, 21.951], [10.162, 0.783, 23.478], [1.41, 5.714, 21.662], [4.932, 8.148, 19.389], [8.25, 6.915, 17.677], [3.165, 7.045, 19.804], [8.808, 8.068, 16.088], [3.162, 3.228, 23.429], [1.412, 1.933, 23.056], [7.376, 1.96, 11.5], [1.611, 8.131, 15.958], [7.148, 10.388, 15.184], [10.191, 0.223, 17.865], [3.071, 10.059, 15.909], [2.943, 6.899, 14.908], [0.747, 3.221, 15.498], [4.933, 1.518, 17.648], [10.017, 1.878, 19.188], [10.197, 5.657, 17.997], [5.079, 3.623, 15.789], [1.719, 6.891, 17.763], [10.288, 6.797, 15.996], [6.563, 9.047, 13.67], [4.849, 6.71, 17.923], [10.21, 9.509, 15.699], [10.031, 10.41, 13.747], [7.212, 5.347, 13.778], [4.733, 4.201, 17.85]]}, "run_times": ["melt and quench of 2 cells with the learned potential PET-MAD, 64 runs (163 atoms): 3,443 to 9,035 s each on 4 vCPUs (AMD EPYC, Intel Xeon).", "r²SCAN relaxation in VASP, 128 runs (163 atoms): 1,469 to 5,126 s each on 16 vCPUs (AMD EPYC, Intel Xeon).", "HSE06 single point in VASP, 4 runs (163 atoms): 1,320 to 2,649 s each on 16 vCPUs (AMD EPYC, Intel Xeon)."]}